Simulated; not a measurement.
{"formula": "RbPaTe3", "space_group": "P6_3/mmc", "property": "band gap", "method": {"name": "HSE06, without phonons or spin–orbit coupling, but for the values that name the coupling", "program": "dft", "known_error": "In our three tests on gaps that end in an empty f level, HSE06 without spin–orbit coupling lay 0 to 1.1 eV above the measured optical gap."}, "notes": ["The change that spin–orbit coupling makes to the gap is from HSE06 made self-consistent with it.", "The remaining notes are on the crystal's structure and ground state.", "Few compounds of Pa have been made, so a missing competing phase is likelier than usual.", "The ground state's two gaps alone don't show whether spin–orbit coupling has inverted the bands."], "caution": "Some of these results are doubtful; see the notes after them.", "structure": {"cell": {"a": 7.973, "c": 7.452}, "sites": [["Rb", "2c", "1/3", "2/3", 0.25], ["Pa", "2a", 0, 0, 0], ["Te", "6h", 0.8291, 0.6582, 0.25]], "relaxed_in": "r²SCAN+rVV10", "starting_structure": "a calculated one, made by putting other elements into a structure from the Materials Project or the Crystallography Open Database and relaxing it with the learned potential PET-OMat"}, "values": {"band_gap_eV": 0.15, "gap_type": "direct", "valence_top_at": "Γ", "conduction_bottom_at": "Γ", "least_direct_gap_eV": 0.15, "band_gap_with_spin_orbit_eV": 0.27, "least_direct_gap_with_spin_orbit_eV": 0.27}, "ground_state": {"method": "r²SCAN+rVV10", "program": "dft", "energy_above_hull_meV_per_atom": 56, "band_gap_eV": 0.09, "band_gap_with_spin_orbit_eV": 0.16, "magnetic_order": "none"}, "notes_on_the_results": {"notes": ["In so narrow a gap the coupling may have inverted the bands, which this calculation doesn't check.", "The remaining notes are on the crystal's structure and ground state.", "The crystal's relaxation began in space group P6_3mc with 10 atoms in the primitive cell, and ended within 0.03 Å of the higher symmetry of space group P6_3/mmc."]}, "run_times": {"this_property": ["HSE06 single point with band energies, 6 runs (10 atoms): from 95 s (3×3×3 k-mesh, bands at 3 k-points) to 5.1 min (4×4×4 k-mesh, bands at 3 k-points) on 16 vCPUs (Intel Xeon), summing to 16 min.", "HSE06 single point, 2 runs (10 atoms): 39 s (3×3×3 k-mesh) and 2.0 min (4×4×4 k-mesh) on 16 vCPUs (Intel Xeon).", "HSE06+SOC single point with band energies, 3 runs (10 atoms, 3×3×3 k-mesh): from 9.1 min (bands at 1 k-point) to 13 min (bands at 3 k-points) on 16 vCPUs (Intel Xeon), summing to 33 min.", "Together these used 14 vCPU-hours."]}}